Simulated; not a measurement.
{"formula": "CrPd8Pt2", "space_group": "C2/m", "property": "Bader charges", "method": {"name": "r²SCAN, with Bader's analysis of the density", "program": "our DFT code", "known_error": "In our tests on over 100 crystals, our DFT code's and VASP's mean charges of an element differed by 0.01 e in the median, and by about 0.3 e at most, in perchlorates, where our DFT code's match a calculation with all the electrons."}, "notes": ["Sites are numbered by element in the order of the structure's list, and are given only where an element's atoms differ by 0.05 e or more.", "A Bader charge is not an oxidation state: in a salt it's usually smaller, and in an alloy it also counts how the atoms share the space.", "Our own script averages the atoms' charges, and gives any maximum of the density on a bond between two like atoms of a non-metal or metalloid to those atoms.", "Electrons between the atoms, as in an electride, count as an atom's unless the density has a maximum there.", "The values leave out spin–orbit coupling.", "The remaining notes are on the crystal's structure and ground state.", "r²SCAN puts the magnetic metals Cr, Fe and Co too low in energy beside many of their compounds, so one that has been made can seem unstable, most of all where that element is among its competing phases.", "r²SCAN can give a metal moments that are too large, or that the real one lacks, and can choose the wrong order."], "structure": {"cell": {"a": 14.104, "b": 3.903, "c": 6.15, "beta": 104.74}, "sites": [["Cr", "2a", 0, 0, 0], ["Pd", "4i", 0.0898, 0, 0.4493], ["Pd", "4i", 0.1805, 0, 0.9077], ["Pd", "4i", 0.3653, 0, 0.822], ["Pd", "4i", 0.4554, 0, 0.2686], ["Pt", "4i", 0.2735, 0, 0.3656]], "relaxed_in": "r²SCAN", "starting_structure": "a calculated one from the Alexandria database"}, "values": {"mean_charges_e": {"Cr": 1.07, "Pd": -0.09, "Pt": -0.18}, "charges_of_unlike_sites_e": {"Pd1": -0.04, "Pd2": -0.04, "Pd3": -0.11, "Pd4": -0.15}, "mean_basin_volumes_Å3": {"Cr": 10.5, "Pd": 15.0, "Pt": 16.6}}, "ground_state": {"method": "r²SCAN", "program": "our DFT code", "energy_above_hull_meV_per_atom": 37, "magnetic_order": "ferromagnetic"}, "run_times": {"this_property": ["Our DFT code, r²SCAN single point with Bader charges (11 atoms, 600 k-points, spin-polarised): 72 s on 16 vCPUs (AMD EPYC)."]}}